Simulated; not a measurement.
{"material": "amorphous SiO₂/largely crystalline HfO₂ with an oxide layer of 75% Zr and 25% Nb", "family": "dipole layers between amorphous silica and largely crystalline hafnia", "design": {"dopant": "Nb", "codopant": "Zr", "share": 75}, "added_cations_1e14_per_cm2": {"Nb": 1.81, "Zr": 5.44}, "method": "Learned potentials made this structure. NEP89 quenched the two films, and PET-MAD relaxed them, and then, with every mass set to 25 u, melted the middle of the stack at 5000 K, held it at 3200 K for 4.5 ps, cooled it to 1400 K in 9 ps and then to 100 K, and relaxed it. r²SCAN at 500 eV (PAW, Γ point, dipole correction) then relaxed it for up to 12 steps, towards 0.12 eV/Å. Atoms tagged 0 stayed where the potentials put them, and those tagged 2 moved as one body. The undoped stacks' and crystalline oxides' values were calculated beforehand in the DFT code, with the same PAW files. A threshold shift is the vacuum step of a blank, which is the same stack with a layer of HfO₂, less this stack's.", "check_against_measurements": "This method missed its check: for six elements, differences between mean shifts were 0.32 V off, where 0.25 was allowed and predicting no change gives 0.44. That supports a large change's direction, and not its size. The other quantities are unchecked. No measured shift was compared for Nb. No measured shift was compared for Zr.", "limits": "There is no silicon channel, gate metal or fixed charge, and the layer was put at the interface by hand. The potentials have no explicit long-range electrostatics. PET-MAD's energies favour large dipoles more than r²SCAN's do, so it probably exaggerates differences between layers. The slab's free faces can set its gap. The melt's height is fixed by an assumed volume for each oxide, which the added thickness mostly repeats.", "note": "This is one small glass. Its step scatters from glass to glass by 0.6 to 1.2 V, depending on the layer, so only the mean of many is a prediction. A state's shares are as the DFT code divides it among the atoms, and another division would give other shares.", "zero_of_the_shifts": "The blank only adds HfO₂ to HfO₂, which should shift nothing, yet its vacuum step lies 0.26 ± 0.05 V from that of the stack with no layer, for an unknown cause. So the zero of these shifts is unsure by about that much, and those from the blank were mostly more negative than the measured ones. This layer's mean shift is negative from the blank and positive from the stack with no layer, so the calculation doesn't show which way it moves a threshold.", "threshold_shift_of_all_cells_V": {"mean": -0.087, "standard_error": 0.065, "cells": 128, "mean_from_the_stack_with_no_layer": 0.178}, "r2SCAN": {"vacuum_step_hafnia_less_silica_eV": -1.384, "slab_gap_eV": 3.544, "highest_filled_state_shares": {"O": 0.95, "Si": 0.0, "Hf": 0.05, "Zr": 0.0, "Nb": 0.0}, "lowest_empty_state_shares": {"O": 0.35, "Si": 0.01, "Hf": 0.03, "Zr": 0.14, "Nb": 0.46}, "threshold_shift_V": -0.208, "largest_force_left_eV_per_angstrom": 0.087, "dopants": {"Nb": {"effective_coordination_number": 4.52, "oxygen_bond_angstrom": 1.905, "share_of_its_oxygens_on_Si": 0.3, "share_of_its_oxygens_on_Hf": 0.6}, "Zr": {"effective_coordination_number": 4.82, "oxygen_bond_angstrom": 2.066, "share_of_its_oxygens_on_Si": 0.41, "share_of_its_oxygens_on_Hf": 0.56}}, "Si_O_Si_bridges": 40, "oxygens_on_one_Si": 16, "O_O_bonds": 0}, "structure_from_the_learned_potentials": {"cell_angstrom": [10.5, 10.5, 29.0], "elements": "O O O Si O Si O Si O O O Si Si O Si O Si O O Si O O O Si Si O O O Si Si O Si O Si O Si O Si O Si O O Si O Si O O O O Si O O O O O O O O O O Si O Si O Si O O O O O Si O O O O O Hf O Hf Hf Hf Hf O O O O Hf O O Hf O O Hf O O Hf O O Hf O O O Hf O O O O Hf O Hf Hf O O O Hf O Hf O Hf O Hf O O Hf O O O O O O O O O O Hf Hf O Hf O Hf O O Hf O O O Zr O Zr Zr Zr O O O O Zr O O Nb O O O O Nb O O Zr O O", "tags": "0001011001011100000101101101110001101010100110110100101011000011010100011111211122112121222222122211211121212212221112121112222121121121221221121111111111111111111111111", "positions_angstrom": [[5.747, 2.725, 7.624], [1.735, 3.892, 5.655], [0.318, 4.396, 7.802], [6.131, 3.274, 9.075], [6.294, 5.914, 7.484], [6.23, 1.62, 11.728], [1.938, 3.95, 9.897], [0.259, 4.372, 6.175], [9.318, 0.576, 5.394], [4.914, 4.037, 14.711], [5.131, 6.697, 5.388], [0.789, 9.514, 11.69], [0.767, 4.907, 9.318], [8.679, 5.948, 12.519], [8.843, 1.992, 6.054], [10.344, 5.91, 5.771], [7.461, 5.685, 8.586], [9.013, 8.357, 6.034], [1.593, 8.544, 7.758], [6.947, 8.1, 10.436], [6.5, 4.325, 5.433], [5.637, 8.851, 9.827], [0.368, 2.374, 17.73], [5.953, 2.95, 6.035], [1.636, 7.956, 9.272], [6.905, 7.918, 12.042], [3.918, 0.04, 8.621], [10.189, 5.008, 10.567], [7.485, 6.863, 13.137], [4.276, 8.94, 8.977], [9.634, 3.344, 5.564], [9.035, 6.769, 6.236], [1.346, 0.962, 8.426], [10.056, 5.117, 12.22], [2.364, 2.872, 12.622], [6.416, 5.857, 5.855], [0.625, 8.579, 10.37], [2.049, 9.017, 6.275], [6.431, 2.215, 10.237], [10.226, 0.905, 8.457], [7.129, 6.595, 9.864], [4.352, 7.884, 7.727], [3.193, 3.701, 6.384], [1.39, 6.387, 9.124], [4.788, 5.204, 13.529], [0.735, 9.336, 5.418], [3.086, 8.347, 9.898], [3.398, 0.471, 14.384], [9.304, 1.963, 7.623], [8.672, 10.367, 10.911], [8.743, 6.346, 7.808], [9.842, 10.011, 7.73], [9.0, 2.193, 15.248], [4.4, 3.028, 5.47], [8.19, 9.068, 10.066], [3.531, 5.275, 6.864], [4.823, 4.089, 9.497], [0.966, 0.985, 13.882], [7.236, 1.981, 5.719], [2.794, 10.474, 6.383], [9.833, 9.723, 6.13], [7.792, 6.409, 5.28], [4.093, 8.258, 16.381], [7.323, 0.409, 11.668], [3.943, 6.858, 6.491], [9.534, 0.866, 9.937], [7.516, 4.09, 8.903], [8.017, 7.677, 14.442], [2.828, 7.73, 5.677], [3.059, 2.506, 7.506], [2.815, 0.906, 7.735], [4.518, 1.493, 11.755], [2.252, 0.438, 19.596], [5.558, 2.812, 20.033], [6.246, 5.908, 13.547], [9.105, 7.591, 20.019], [0.372, 5.52, 23.289], [10.31, 0.02, 18.63], [9.206, 1.065, 17.119], [0.517, 1.629, 19.635], [2.123, 8.184, 22.185], [7.371, 5.521, 23.289], [0.291, 7.806, 15.137], [2.261, 10.441, 16.736], [7.373, 6.773, 21.706], [5.59, 7.698, 20.149], [9.122, 8.184, 22.187], [4.626, 0.684, 18.193], [7.37, 4.049, 21.902], [5.619, 2.933, 22.191], [0.371, 9.299, 21.902], [9.12, 4.373, 23.717], [7.373, 0.268, 23.295], [7.37, 1.522, 21.714], [3.521, 6.136, 13.842], [0.372, 0.267, 23.296], [5.626, 9.621, 23.717], [2.122, 4.37, 23.719], [0.272, 2.81, 14.518], [2.066, 2.929, 20.038], [7.374, 9.302, 21.898], [7.695, 4.966, 19.001], [7.335, 6.974, 19.365], [6.731, 8.69, 18.243], [5.616, 1.565, 23.668], [4.528, 4.604, 12.073], [2.12, 6.813, 23.657], [8.827, 4.897, 17.132], [5.621, 6.816, 23.659], [3.87, 5.52, 23.287], [7.471, 2.914, 19.356], [3.868, 4.047, 21.899], [9.12, 9.619, 23.72], [9.123, 1.563, 23.668], [0.464, 6.656, 19.479], [0.461, 7.898, 17.941], [1.62, 4.081, 17.446], [2.119, 1.56, 23.67], [1.372, 9.662, 14.932], [5.619, 4.375, 23.713], [3.794, 1.914, 19.542], [10.413, 5.015, 18.417], [3.496, 3.022, 17.761], [2.119, 2.93, 22.194], [0.371, 6.772, 21.704], [3.872, 6.773, 21.704], [2.124, 9.618, 23.715], [7.466, 0.949, 18.52], [9.124, 6.814, 23.661], [1.537, 8.964, 13.009], [8.258, 2.955, 17.494], [0.371, 1.52, 21.712], [7.818, 10.154, 16.298], [2.056, 8.045, 20.044], [9.12, 2.932, 22.193], [3.81, 6.827, 19.524], [3.868, 1.521, 21.712], [5.624, 8.184, 22.185], [0.133, 4.615, 15.83], [3.874, 0.268, 23.295], [3.876, 9.3, 21.901], [9.262, 2.669, 20.115], [1.684, 9.403, 18.399], [0.372, 4.047, 21.902], [5.085, 7.015, 16.113], [8.396, 6.876, 17.307], [1.752, 6.34, 14.705], [10.207, 10.139, 15.956], [3.62, 1.426, 16.272], [3.56, 3.495, 10.87], [9.026, 8.328, 15.985], [2.788, 8.17, 15.413], [2.053, 2.728, 15.686], [2.258, 5.581, 19.06], [1.755, 0.314, 11.31], [6.872, 2.894, 14.982], [5.066, 5.638, 18.516], [6.97, 4.643, 16.092], [6.296, 10.251, 17.496], [9.971, 3.647, 12.928], [3.516, 8.205, 17.944], [5.73, 1.721, 16.014], [2.759, 5.382, 16.324], [2.697, 1.107, 12.756], [6.611, 2.466, 13.049], [4.928, 9.629, 16.183], [4.895, 5.156, 16.599], [9.756, 9.938, 12.054], [0.805, 5.807, 13.015]]}, "structure_after_r2SCAN": {"cell_angstrom": [10.5, 10.5, 29.0], "elements": "O O O Si O Si O Si O O O Si Si O Si O Si O O Si O O O Si Si O O O Si Si O Si O Si O Si O Si O Si O O Si O Si O O O O Si O O O O O O O O O O Si O Si O Si O O O O O Si O O O O O Hf O Hf Hf Hf Hf O O O O Hf O O Hf O O Hf O O Hf O O Hf O O O Hf O O O O Hf O Hf Hf O O O Hf O Hf O Hf O Hf O O Hf O O O O O O O O O O Hf Hf O Hf O Hf O O Hf O O O Zr O Zr Zr Zr O O O O Zr O O Nb O O O O Nb O O Zr O O", "tags": "0001011001011100000101101101110001101010100110110100101011000011010100011111211122112121222222122211211121212212221112121112222121121121221221121111111111111111111111111", "positions_angstrom": [[5.747, 2.725, 7.624], [1.735, 3.892, 5.655], [0.318, 4.396, 7.802], [6.04, 3.436, 9.018], [6.294, 5.914, 7.484], [6.08, 1.614, 11.721], [1.999, 3.892, 9.805], [0.259, 4.372, 6.175], [9.318, 0.576, 5.394], [4.746, 4.08, 14.534], [5.131, 6.697, 5.388], [0.688, 9.408, 11.635], [0.836, 4.877, 9.279], [8.724, 6.06, 12.371], [8.843, 1.992, 6.054], [10.344, 5.91, 5.771], [7.461, 5.685, 8.586], [9.013, 8.357, 6.034], [1.593, 8.544, 7.758], [6.922, 8.104, 10.418], [6.5, 4.325, 5.433], [5.599, 8.843, 9.842], [0.067, 2.431, 17.607], [5.953, 2.95, 6.035], [1.632, 7.917, 9.253], [6.895, 7.961, 12.031], [3.918, 0.04, 8.621], [10.201, 4.984, 10.456], [7.502, 6.861, 13.074], [4.253, 8.935, 8.978], [9.634, 3.344, 5.564], [9.035, 6.769, 6.236], [1.346, 0.962, 8.426], [10.039, 5.148, 12.085], [2.344, 2.887, 12.344], [6.416, 5.857, 5.855], [0.547, 8.468, 10.32], [2.049, 9.017, 6.275], [5.956, 2.433, 10.296], [10.226, 0.905, 8.457], [7.116, 6.597, 9.859], [4.352, 7.884, 7.727], [3.193, 3.701, 6.384], [1.485, 6.343, 9.081], [4.792, 5.222, 13.336], [0.735, 9.336, 5.418], [3.055, 8.358, 9.897], [3.123, 0.542, 14.323], [9.304, 1.963, 7.623], [8.624, 10.377, 10.839], [8.743, 6.346, 7.808], [9.842, 10.011, 7.73], [8.714, 2.121, 15.101], [4.4, 3.028, 5.47], [8.136, 9.086, 9.991], [3.531, 5.275, 6.864], [4.776, 4.372, 9.289], [0.758, 1.024, 13.68], [7.236, 1.981, 5.719], [2.794, 10.474, 6.383], [9.833, 9.723, 6.13], [7.792, 6.409, 5.28], [3.893, 8.397, 16.279], [7.263, 0.534, 11.462], [3.943, 6.858, 6.491], [9.536, 0.877, 9.928], [7.516, 4.09, 8.903], [7.981, 7.587, 14.436], [2.828, 7.73, 5.677], [3.059, 2.506, 7.506], [2.815, 0.906, 7.735], [4.431, 1.305, 11.789], [1.94, 0.48, 19.481], [5.242, 2.843, 19.911], [6.314, 5.789, 13.372], [8.79, 7.622, 19.908], [0.041, 5.503, 23.157], [10.027, 0.074, 18.505], [8.931, 1.104, 17.001], [0.204, 1.695, 19.511], [1.792, 8.167, 22.052], [7.04, 5.504, 23.157], [0.202, 7.877, 15.067], [2.013, 10.494, 16.651], [7.042, 6.756, 21.574], [5.257, 7.639, 20.011], [8.79, 8.167, 22.055], [4.369, 0.743, 18.13], [7.039, 4.032, 21.77], [5.288, 2.916, 22.059], [0.04, 9.282, 21.77], [8.789, 4.356, 23.584], [7.042, 0.251, 23.163], [7.038, 1.505, 21.582], [3.646, 6.29, 13.67], [0.041, 0.25, 23.164], [5.295, 9.604, 23.585], [1.791, 4.354, 23.587], [-0.016, 2.812, 14.446], [1.739, 2.967, 19.933], [7.043, 9.284, 21.766], [7.362, 4.986, 18.902], [7.035, 6.984, 19.246], [6.389, 8.75, 18.22], [5.286, 1.548, 23.536], [4.507, 4.592, 11.904], [1.789, 6.796, 23.525], [8.497, 4.948, 17.025], [5.29, 6.799, 23.527], [3.539, 5.503, 23.155], [7.145, 2.955, 19.221], [3.537, 4.03, 21.767], [8.788, 9.602, 23.588], [8.792, 1.546, 23.536], [0.126, 6.706, 19.333], [0.084, 7.989, 17.796], [1.282, 4.166, 17.24], [1.788, 1.544, 23.538], [1.179, 9.794, 14.818], [5.288, 4.358, 23.581], [3.475, 1.967, 19.423], [10.085, 5.071, 18.3], [3.127, 3.043, 17.64], [1.788, 2.913, 22.062], [0.04, 6.755, 21.572], [3.541, 6.756, 21.572], [1.793, 9.601, 23.583], [7.221, 0.999, 18.431], [8.793, 6.797, 23.529], [1.397, 8.809, 12.957], [7.896, 2.99, 17.305], [0.04, 1.503, 21.58], [7.622, 10.091, 16.298], [1.724, 8.06, 19.888], [8.788, 2.915, 22.061], [3.486, 6.842, 19.352], [3.538, 1.504, 21.58], [5.293, 8.167, 22.053], [-0.35, 4.489, 15.774], [3.543, 0.251, 23.163], [3.545, 9.283, 21.769], [8.936, 2.704, 19.972], [1.38, 9.47, 18.29], [0.04, 4.03, 21.77], [4.899, 7.169, 16.024], [8.102, 6.93, 17.262], [1.789, 6.628, 14.343], [10.008, 10.223, 15.835], [3.383, 1.477, 16.191], [3.689, 3.412, 10.664], [8.965, 8.34, 15.993], [2.695, 8.358, 15.203], [1.76, 2.776, 15.539], [1.918, 5.64, 18.828], [1.648, 0.196, 11.242], [6.654, 2.942, 14.973], [4.665, 5.628, 18.293], [6.639, 4.747, 16.021], [6.055, 10.305, 17.442], [9.878, 3.706, 12.819], [3.22, 8.267, 17.795], [5.471, 1.793, 15.96], [2.403, 5.478, 16.004], [2.541, 1.141, 12.625], [6.479, 2.441, 13.033], [4.7, 9.78, 16.102], [4.586, 5.296, 16.354], [9.656, 9.868, 11.993], [0.823, 5.826, 12.818]]}, "run_times": ["melt and quench of 2 cells with the learned potential PET-MAD, 64 runs (169 atoms): 2,537 to 5,374 s each on 4 vCPUs (AMD EPYC, Intel Xeon).", "r²SCAN relaxation, 128 runs (169 atoms): 93 to 1,081 s each on 16 vCPUs (AMD EPYC, Intel Xeon).", "HSE06 single point, 4 runs (169 atoms): 486 to 819 s each on 16 vCPUs (AMD EPYC, Intel Xeon)."]}